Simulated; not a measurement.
{"formula": "Y5MgIn4", "space_group": "P4/mmm", "property": "optical response and colour of a metal", "method": {"name": "r²SCAN", "program": "dft", "known_error": "In our tests on 21 metals, its reflectance near 633 nm missed the measured one by 4 percentage points in the median, but by 19 to 28 in copper, TiN and AuAl₂, and in an earlier test by 38 in VN."}, "notes": ["The spectrum is that of independent particles, without local fields or spin–orbit coupling. The free electrons' damping isn't calculated, but taken as 0.1 eV. The transitions between bands are smeared by 0.1 eV, and their lifetimes, which would smooth peaks and dips, are left out.", "A reflectance is a flat surface's at normal incidence, and the colour is that of its mirror reflection in daylight. They and ε are means over polarisations. The film is free-standing and has that mean ε, and the sunlight is AM1.5G. The sphere is far smaller than the wavelength, and a value for a range is a mean over photon energy.", "The lowest plasmon is taken as the first energy at which ε₁ rises through zero with an ε₂ under 2, or under 5 if that zero is sharp. The strongest peak of energy loss can lie far higher. Over 8 eV ε₁ often grazes zero, so the plasmon can be many eV wide, and another zero could have counted. Its energy hasn't been tested against measurement."], "structure": {"cell": {"a": 3.769, "c": 18.713}, "sites": [["Y", "1a", 0, 0, 0], ["Y", "2g", 0, 0, 0.1996], ["Y", "2g", 0, 0, 0.3999], ["Mg", "1d", 0.5, 0.5, 0.5], ["In", "2h", 0.5, 0.5, 0.0999], ["In", "2h", 0.5, 0.5, 0.3025]], "relaxed_in": "r²SCAN", "starting_structure": "a calculated one from the Alexandria database"}, "values": {"unscreened_plasma_energy_of_free_electrons_eV": 2.94, "least_unscreened_plasma_energy_over_polarisations_eV": 2.08, "polarisation_of_plasmon_and_onset": "across c", "lowest_plasmon_eV": 12.33, "interband_onset_eV": null, "reflectance_percent": {"450 nm": 58, "550 nm": 60, "633 nm": 60, "650 nm": 60}, "permittivity_at_633_nm": {"ε1": -3.8, "ε2": 25}, "interband_ε2": {"0.5 eV": 14, "0.75 eV": 15, "1 eV": 41, "1.25 eV": 42, "1.5 eV": 35, "2 eV": 24, "3 eV": 12, "5 eV": 5.3}, "plasmonic_quality_−ε1/ε2_at_633_nm": 0.15, "colour_CIELAB": {"L*": 82, "a*": -1, "b*": 1, "C*": 2}, "sunlight_absorbed_by_an_opaque_piece_percent": 40, "daylight_through_a_10_nm_film_percent": 20, "width_of_hyperbolic_range_eV": 0.0, "absorption_of_a_small_sphere_in_water_um2_per_um3": {"400 to 700 nm": 15, "700 to 1350 nm": 3.6}, "mean_interband_ε2_from_800_to_2500_nm": 31}, "ground_state": {"method": "r²SCAN", "program": "dft", "energy_above_hull_meV_per_atom": 55, "magnetic_order": "none"}, "notes_on_the_results": {"notes": ["The free electrons' plasma energy is 2.94 eV (3.3 across c and 2.1 along c). The plasmon is given for light polarised across c, where the crystal conducts best. That polarisation's ε₁ first rises through zero at 0.54 eV, but with an ε₂ of 17 that is too damped to count as a plasmon. The lowest zero that is sharp, or has little loss, is the plasmon at 12.33 eV.", "Up to 8 eV, the mean ε₂ of the transitions between bands has local peaks of 46 at 1.2 eV and 6.7 at 5.8 eV. For light polarised across c, the ε₂ of the transitions between bands is already over 1 at 0.3 eV, the lowest energy that is looked at, so no onset is given. A clear window, in which it stays under 1 just above the plasmon, is looked for only where the plasmon lies under 5 eV.", "The absorption of a small sphere of it in water has no strong, clear peak between 0.5 and 5 eV, but rises to 87 μm² per μm³ by 5 eV. The sphere's plasmon needs ε₁ near −3.5 and a small ε₂.", "From 1.55 eV to 1.61 eV, ε₁ is negative for one polarisation and positive for another. But to count as hyperbolic it has to be larger in size than ε₂ in both, and no such range is 0.05 eV wide. Within that stretch it comes nearest at 1.59 eV, where ε is −0.53 + 32i across c and 0.78 + 35i along c."]}, "run_times": {"this_property": ["r²SCAN single point with independent-particle optics (10 atoms, 256 k-points, 128-point k-mesh for the optics, 160 bands, k·p interpolation between the k-points): 86 s on 4 vCPUs (AMD EPYC)."]}}